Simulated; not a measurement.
{"formula": "K3BaI4", "space_group": "P6_3/mmc", "property": "relaxed structure and formation energy", "method": {"name": "r²SCAN+rVV10", "program": "our DFT code"}, "notes": ["A learned potential took the relaxation's first steps, and DFT finished it. No distortion of lower symmetry was looked for, except any that an order of spins or orbitals brings, so the crystal may be unstable against one.", "The values with spin–orbit coupling rest on a further run, with no atom moved and the spins started along c. All the others leave it out. In our tests on six compounds, our DFT code and VASP differed by 0.01 eV per atom on average in the coupling's effect on the formation energy.", "The hull is built from a list of measured and predicted phases of these elements, in the same method. Most of those were relaxed by a learned potential and then loosely by DFT, which in a few left the potential's cell as it was.", "A label such as K1 counts that element's sites, in the structure's order.", "The formation energy is relative to bcc K, bcc Ba and solid I₂.", "Our list of phases has no other structure of this formula, so none was compared.", "r²SCAN+rVV10 can choose the wrong magnetic order, or give one to a crystal that really has none."], "caution": "Some of these results are doubtful; see the notes after them.", "structure": {"cell": {"a": 4.821, "c": 34.088}, "sites": [["K", "2a", 0, 0, 0], ["K", "4f", "1/3", "2/3", 0.6222], ["Ba", "2c", "1/3", "2/3", 0.25], ["I", "4e", 0, 0, 0.1826], ["I", "4f", "1/3", "2/3", 0.0612]], "relaxed_in": "r²SCAN+rVV10", "before_relaxation": {"source": "a calculated one from the Alexandria database", "space_group": "P6_3/mmc", "cell": {"a": 4.926, "c": 34.796}, "sites": [["K", "2a", 0, 0, 0], ["K", "4f", "1/3", "2/3", 0.6227], ["Ba", "2c", "1/3", "2/3", 0.25], ["I", "4e", 0, 0, 0.1839], ["I", "4f", "1/3", "2/3", 0.0615]]}}, "values": {"formation_energy_eV_per_atom": -1.658, "energy_above_hull_meV_per_atom": 5, "cohesive_energy_eV_per_atom": 3.01, "band_gap_eV": 0.29, "gap_is_direct": false, "least_direct_gap_eV": 0.99, "density_g_per_cm3": 3.69, "volume_Å3_per_atom": 42.89, "magnetic_order": "ferromagnetic", "kind_of_order_is_decided_in_this_method": false, "net_moment_μB_per_formula_unit": 1.0, "formation_energy_with_spin_orbit_eV_per_atom": -1.644, "band_gap_with_spin_orbit_eV": 0.29, "dimensions_of_bonding": 3, "is_polar": false, "nearest_neighbours_Å": {"K–I": 3.46, "Ba–I": 3.61}, "neighbours": {"K1": "6 I at 3.48 Å [KI₆ octahedron]", "K2": "6 I (3 at 3.46 and 3 at 3.48 Å) [KI₆ octahedron]", "Ba": "6 I at 3.61 Å [BaI₆ trigonal prism]", "I1": "3 K at 3.46 Å and 3 Ba at 3.61 Å", "I2": "6 K at 3.48 Å"}, "lowest_mixture_of_other_formulas": [{"formula": "KI", "space_group": "Fm-3m", "share_of_atoms": 0.75, "formation_energy_eV_per_atom": -1.693, "structure_is_from": "the Materials Project"}, {"formula": "BaI2", "space_group": "Pnma", "share_of_atoms": 0.188, "formation_energy_eV_per_atom": -2.096, "structure_is_from": "the Materials Project"}, {"formula": "Ba", "share_of_atoms": 0.062}], "energy_above_that_mixture_meV_per_atom": 5}, "notes_on_the_results": {"notes": ["Through its 6 I, Ba shares edges with 6 Ba. That count leaves out K.", "The relaxed crystal is itself among the listed phases, one from Alexandria.", "The magnetic order is undecided, since the lowest states are too close to rank with confidence.", "The gap depends on the order: in r²SCAN+rVV10 and on the same k-points, another state, with opposed spins and no net moment, has a gap that is 0.10 eV wider.", "The band gap runs from the top of the valence bands at H in the majority spin to the bottom of the conduction bands at Γ in the other. The least direct gap within one spin lies at Γ.", "In r²SCAN+rVV10, a gap as narrow as this crystal's is often half the real one, or less."], "on_the_method": {"known_error": "On compounds with a large volume per atom in our tests, it missed measured formation enthalpies by 0.06 eV per atom and volumes by 1.7% on average. Its competing phases and elements may have used any of our builds. Put on one zero, their energies agreed within 0.13 meV per atom in nine of ten, but about one magnetic run in fifty ended in another state."}}, "run_times": {"relaxation_and_ground_state": ["The learned potential PET-MAD, first guess at the structure, which DFT may not use (16 atoms): 12 s on 4 vCPUs (AMD EPYC).", "Our DFT code, r²SCAN+rVV10 single point, 5 runs (16 atoms): from 13 s (25 k-points, light settings) to 34 s (25 k-points, spin-polarised, light settings) on 4 vCPUs (Intel Xeon), summing to 2.2 min.", "Our DFT code, r²SCAN+rVV10 single point, 6 runs (spin-polarised, light settings): from 11 s (16 atoms, 50 k-points) to 31 s (32 atoms, 36 k-points) on 16 vCPUs (Intel Xeon), summing to 2.3 min.", "Our DFT code, r²SCAN+rVV10 relaxation, 3 runs (16 atoms, spin-polarised): from 25 s to 40 s (both of those: 128 k-points, 2 steps) on 16 vCPUs (Intel Xeon), summing to 94 s.", "Our DFT code, r²SCAN+rVV10 single point with band energies, 3 runs (16 atoms, spin-polarised): from 19 s (25 k-points, bands at 12 k-points) to 47 s (128 k-points, bands at 43 k-points) on 16 vCPUs (Intel Xeon), summing to 90 s.", "Our DFT code, r²SCAN+rVV10+SOC single point with band energies (16 atoms, 25 k-points, bands at 12 k-points): 59 s on 16 vCPUs (Intel Xeon).", "Together these used 1.8 vCPU-hours."]}}